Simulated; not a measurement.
{"formula": "FeGaIrO6", "space_group": "P-31c", "property": "electric field gradients and quadrupole couplings", "method": {"name": "r²SCAN+U (U = 2.5 eV on Fe)", "program": "dft", "known_error": "These runs use the DFT code's usual PAW data, as the ground state did."}, "notes": ["The gradients are for atoms at rest. Vzz is the tensor's principal value of largest size. A coupling is the size of eQVzz/h, for the isotope's tabulated quadrupole moment Q (Stone, IAEA, INDC(NDS)-0833, 2021).", "Spin–orbit coupling is left out, which can move the gradients at and beside Ir. In our tests it moved some heavy elements' by next to nothing, and Bi's in Bi₂Se₃ by over half.", "The gradient at Ir depends on how its open d shell is filled, which spin–orbit coupling, left out here, can change. In our tests on four salts of Fe with nearly degenerate d orbitals, the splittings were mostly 1.6 to 3 times too large.", "The remaining notes are on the crystal's structure and ground state.", "A non-collinear magnetic order, of which none was calculated, may be lower.", "The ground state's band edges weren't searched for again with spin–orbit coupling, so its gap with that may be too wide. The ground state's two gaps alone don't show whether spin–orbit coupling has inverted the bands.", "With spin–orbit coupling a gap in r²SCAN+U is usually too narrow, unless the bands are inverted, so it needn't be nearer the real one than the gap without.", "The magnetic orders were compared without spin–orbit coupling, which is strong on Ir, and can change which is lowest.", "r²SCAN+U can choose the wrong magnetic order, or give one to a crystal that really has none."], "caution": "Some of these results are doubtful; see the notes after them.", "structure": {"cell": {"a": 4.989, "c": 8.651}, "sites": [["Fe", "2b", 0, 0, 0], ["Ga", "2c", "1/3", "2/3", 0.25], ["Ir", "2d", "2/3", "1/3", 0.25], ["O", "12i", 0.0059, 0.3459, 0.6292]], "relaxed_in": "r²SCAN+U (U = 2.5 eV on Fe)", "starting_structure": "a calculated one from the Alexandria database"}, "values": {"sites": {"Fe": {"Vzz_1e21_V_per_m2": -0.55, "asymmetry": 0.3}, "Ga": {"Vzz_1e21_V_per_m2": -1.87, "asymmetry": 0.76, "isotope": "69Ga", "quadrupole_coupling_size_MHz": 7.74, "highest_NQR_line_MHz": 4.22}, "Ir": {"Vzz_1e21_V_per_m2": 5.15, "asymmetry": 0.03, "Vzz_axis": "at 52° to its shortest bond (to O)", "isotope": "191Ir", "quadrupole_coupling_size_MHz": 102, "highest_NQR_line_MHz": 50.8}, "O": {"Vzz_1e21_V_per_m2": 6.4, "asymmetry": 0.87, "isotope": "17O", "quadrupole_coupling_size_MHz": 3.96, "highest_NQR_line_MHz": 1.07}}}, "ground_state": {"method": "r²SCAN+U", "program": "dft", "energy_above_hull_meV_per_atom": 88, "magnetic_order": "antiferromagnetic"}, "notes_on_the_results": {"notes": ["By Löwdin's projections in the DFT code, Ir's d orbitals hold 6.58 electrons, and dxy + dx²−y² − (dxz + dyz)/2 − dz² is −0.04, with z along the axis of Vzz. These counts move charge from anions to cations, so they compare only between sites with like neighbours, and to about 0.03 electron. A positive imbalance makes Vzz more positive, but uneven p orbitals, which aren't counted, often outweigh it.", "The gradient at Ir is less sure than the known error says.", "The gradients are those of the magnetic state, whose order, uneven filling of the orbitals or slight distortion can give a site a gradient or an asymmetry that the structure's symmetry forbids. Where it makes a site's atoms differ, the largest is given. Vzz runs from −6.20 to +6.40 at O. An NQR line leaves out the hyperfine field of that order, which would split it.", "Where the asymmetry is near 1, Vzz's sign and axis say little.", "The remaining notes are on the crystal's structure and ground state.", "In its magnetic order, a distortion strains the crystal by up to 0.3% and shifts atoms by up to 0.02 Å, which is averaged out in the structure that is given.", "The electrons with a U may settle in several states, and this is the lowest that a search found in this cell.", "The crystal has moments on Ir, which has no U, and in our tests on such compounds so narrow a gap in r²SCAN+U was typically a seventh of HSE06's."]}, "run_times": {"this_property": ["r²SCAN+U single point with electric field gradients (36 atoms, 108 k-points, spin-polarised): 1.8 min on 16 vCPUs (Intel Xeon).", "r²SCAN+U single point (36 atoms, 108 k-points, spin-polarised): 48 s on 16 vCPUs (AMD EPYC).", "Together these used 42 vCPU-minutes."]}}